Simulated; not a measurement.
{"formula": "BaSn2F11", "space_group": "Cmmm", "property": "orbital make-up of the electronic states", "method": {"name": "r²SCAN, with Löwdin's projections of the states", "program": "our DFT code", "known_error": "In our tests on 61 crystals, our DFT code and VASP agreed within 0.05 eV on a centre and 1 point on a share nine times in ten, but another choice of orbitals often changes a share by 10 to 60% of itself, and typically moves a centre by 0.1 eV, or by 0.3 for an early metal's d and 0.7 for a metal's p."}, "notes": ["Our DFT code projects the states on free atoms' orbitals, made orthogonal by Löwdin's method, and our own script averages over energy, so counts and shares are approximate.", "A shell's centre is the mean energy of the middle 80% of its filled states, over all its element's atoms, and its marks are the means around their 10% and 90% points. Its count includes its share of the bonds, so a formally empty shell has one too.", "What a shell has below the lowest energy that is counted, as in the 2s bands of N, O and F, is left out, so its count can be short.", "Energies are from the valence-band top, and states are counted down to −12 eV, or −17 for Ba 5p and Sn 5s. A shell may have gaps between its marks, so its centre is a mean and needn't be a level. Weight in a distant band can pull a mark far out, and the centre too.", "The shares of the highest filled and the lowest empty state are means over any states that are degenerate with them. Those within 0.3 eV can differ, since a flatter band nearby can outweigh that state.", "The rest of the states lies in shells that aren't named, such as most elements' outer s, or in no orbital, as between the atoms. Most metals' empty p shells aren't projected on, so their neighbours' counts and shares take in part of that weight.", "The empty d shell of Ba is projected on for the shares, and not for the counts.", "The d shell of Ba is wide enough to take in part of the neighbours' states, so its weight in the filled states can be too high.", "These states are calculated without spin–orbit coupling, which would split Ba 5p and Sn 5p.", "The remaining notes are on the crystal's structure and ground state.", "Where the moments lie on non-metals, the gap in r²SCAN can be far narrower than a hybrid functional's.", "r²SCAN can choose the wrong magnetic order, or give one to a crystal that really has none."], "caution": "The crystal's structure or ground state is in some doubt; see the notes after the results.", "values": {"filled_shells": {"Ba 5p": {"electrons_per_atom": 5.9, "centre_eV": -8.0, "lower_mark_eV": -8.1, "upper_mark_eV": -6.3}, "Sn 5s": {"electrons_per_atom": 0.5, "centre_eV": -5.45, "lower_mark_eV": -6.2, "upper_mark_eV": -3.6}, "Sn 5p": {"electrons_per_atom": 0.6, "centre_eV": -2.97, "lower_mark_eV": -4.9, "upper_mark_eV": -1.3}, "F 2p": {"electrons_per_atom": 5.6, "centre_eV": -1.38, "lower_mark_eV": -3.7, "upper_mark_eV": -0.4}}, "shares_within_0.3_eV_of_the_valence_band_top_percent": {"F 2p": 99}, "shares_within_0.3_eV_of_the_conduction_band_bottom_percent": {"F 2p": 98, "Sn 5p": 1, "the rest": 1}, "shares_of_the_highest_filled_state_percent": {"F 2p": 100}, "shares_of_the_lowest_empty_state_percent": {"F 2p": 98, "Sn 5s": 1, "the rest": 1}, "other_spins_edge_below_the_valence_band_top_eV": 0.0, "other_spins_edge_above_the_conduction_band_bottom_eV": 3.46, "top_and_bottom_have_opposite_spins": false}, "structure": {"cell": {"a": 7.845, "b": 11.577, "c": 5.826}, "sites": [["Ba", "2a", 0, 0, 0], ["Sn", "4f", 0.25, 0.25, 0.5], ["F", "2c", 0.5, 0, 0.5], ["F", "4j", 0, 0.3054, 0.5], ["F", "16r", 0.1906, 0.1382, 0.2654]], "relaxed_in": "r²SCAN", "starting_structure": "a calculated one from the Alexandria database"}, "ground_state": {"method": "r²SCAN", "program": "our DFT code", "energy_above_hull_meV_per_atom": 51, "magnetic_order": "ferromagnetic", "kind_of_order_is_decided_in_this_method": false}, "notes_on_the_results": {"notes": ["The highest energy at which Ba 5p holds most of the states is −7.89 eV, and the next band begins 1.65 eV above that.", "The remaining notes are on the crystal's structure and ground state.", "The crystal's relaxation moved far from the starting structure.", "The crystal's relaxation began in space group Ibam with 28 atoms in the primitive cell, and ended within 0.03 Å of the higher symmetry of space group Cmmm.", "The magnetic order is undecided, since the lowest states are too close to rank with confidence."]}, "run_times": {"this_property": ["Our DFT code, r²SCAN single point with density of states, 2 runs (28 atoms, 4×4×4 k-mesh, 9×9×9 k-mesh for the density of states, spin-polarised): 2.2 to 2.4 min each on 16 vCPUs (AMD EPYC).", "Of these, the runs added for the analysis of the shells (methods run: r²SCAN) used 35 vCPU-minutes.", "Of these, the runs added for the analysis of the band edges (methods run: r²SCAN) used 38 vCPU-minutes.", "A calculation may also rest on runs that weren't added for it."]}}